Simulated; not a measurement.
{"formula": "CrF4", "space_group": "P2_1/c", "property": "magnetic ground state among collinear orders", "method": {"name": "r²SCAN+U+rVV10 (U = 1 eV on Cr)", "program": "dft", "known_error": "On oxides and halides with a U in our tests, it told rightly whether a magnet has a net moment or is an antiferromagnet in 158 of 184, missed measured ordered moments by 0.3 μB on average, and gave an order to 10 of 11 that really have none. Its competing phases and elements may have used any of our builds. Put on one zero, their energies agreed within 0.13 meV per atom in nine of ten, but about one magnetic run in fifty ended in another state."}, "notes": ["The moments are spins alone, and a site's is that within a sphere whose radius is about 0.4 of its atom's shortest bond.", "In our tests on five chlorides and bromides, the gap in r²SCAN with a U was up to 1.5 eV too narrow. We have tested no fluoride, whose gap may be several eV too narrow."], "caution": "Some of these results are doubtful; see the notes after them.", "values": {"magnetic_order": "ferromagnetic", "kind_of_order_is_decided_in_this_method": false, "net_moment_μB_per_formula_unit": 2.0, "magnetisation_T": 0.4, "site_moments_μB": {"Cr": 1.6}, "list_of_orders": [{"order": "parallel spins", "energy_meV_per_magnetic_atom": 0}, {"order": "spins opposed in half of the Cr–Cr pairs at 3.54 Å, all at 4.77 Å and none at 5.17 Å", "energy_meV_per_magnetic_atom": 0.3}, {"order": "spins opposed in none of the Cr–Cr pairs at 3.54 Å, none at 4.77 Å and all at 5.17 Å", "energy_meV_per_magnetic_atom": 0.5}, {"order": "spins opposed in half of the Cr–Cr pairs at 3.54 Å, all at 4.77 Å and all at 5.17 Å", "energy_meV_per_magnetic_atom": 0.5}, {"order": "spins opposed in all of the Cr–Cr pairs at 3.54 Å, none at 4.77 Å and all at 5.17 Å", "energy_meV_per_magnetic_atom": 0.7}]}, "structure": {"cell": {"a": 5.166, "b": 4.771, "c": 5.232, "beta": 116.81}, "sites": [["Cr", "2a", 0, 0, 0], ["F", "4e", 0.1148, 0.1883, 0.358], ["F", "4e", 0.3451, 0.6396, 0.6249]], "relaxed_in": "r²SCAN+U+rVV10 (U = 1 eV on Cr)", "starting_structure": "a calculated one from the Open Quantum Materials Database"}, "ground_state": {"method": "r²SCAN+U+rVV10", "program": "dft", "energy_above_hull_meV_per_atom": 40}, "notes_on_the_results": {"notes": ["By their coarse meshes of k-points, the list's energies can be several meV off.", "The lowest orders that were compared lie within 1 meV per magnetic atom of each other, so in this method the crystal would order only below about 10 K, if at all, unless other pairs of spins couple more strongly.", "The crystal lies 40 meV per atom above another structure of this formula, a measured one (COD 1535142) in space group C2/c.", "The magnetic order is undecided, since the lowest states are too close to rank with confidence. One of them has opposed spins and no net moment, and the values are for another.", "This is the lowest state found from 11 collinear starts. The list's distances and energies, per Cr, are from rougher runs with fewer k-points, on the structure relaxed from parallel spins. With the two compared states relaxed and with the full k-points, the best other state lies 0.1 meV per Cr higher. The gap depends on the order: in r²SCAN+U+rVV10 and on the same k-points, another state, with opposed spins and no net moment, has a gap that is 0.10 eV wider. In the rougher runs, an opposed order at +0.7 meV per Cr has a gap in r²SCAN+U+rVV10 that is 0.19 eV wider than parallel spins'. The list leaves out further states, from +0.7 up.", "The electrons with a U may settle in several states, and this is the lowest that a search found in this cell."]}}